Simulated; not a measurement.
{"formula": "C5H10ErNO8", "space_group": "P2_1", "property": "Bader charges", "method": {"name": "r²SCAN+rVV10, with Bader's analysis of the density", "program": "our DFT code", "known_error": "In our tests on ten compounds of lanthanides with 4f in the core, our DFT code's charge on the lanthanide was 0.03 to 0.08 e higher than VASP's, and no other element's differed by more."}, "notes": ["Sites are numbered by element in the order of the structure's list, and are given only where an element's atoms differ by 0.05 e or more.", "A Bader charge is not an oxidation state: in a salt it's usually smaller, and in an alloy it also counts how the atoms share the space.", "Our own script averages the atoms' charges, and gives any maximum of the density on a bond between two like atoms of a non-metal or metalloid to those atoms.", "The remaining notes are on the crystal's structure and ground state.", "Er is calculated as trivalent, with its 4f electrons held in the core, so their moment and levels are left out. Its PAW file is pslibrary's, regenerated with an added f projector that was set by agreement with VASP.", "The gap in r²SCAN+rVV10 is usually too narrow, but the 4f levels that are left out, above all Pr's and Tb's, can really lie inside a wide gap, and make the real one narrower still."], "structure": {"cell": {"a": 6.555, "b": 7.526, "c": 9.041, "beta": 100.54}, "sites": [["N", "2a", 0.158, -0.0062, 0.1934], ["H", "2a", 0.0654, 0.3958, 0.9852], ["H", "2a", 0.0907, 0.625, 0.9425], ["H", "2a", 0.0625, 0.7916, 0.433], ["H", "2a", 0.1638, 0.4581, 0.8221], ["H", "2a", 0.1582, 0.0558, 0.2967], ["H", "2a", 0.1718, 0.4011, 0.2697], ["H", "2a", 0.2112, 0.8646, 0.2153], ["H", "2a", 0.2574, 0.0578, 0.1348], ["H", "2a", 0.4186, 0.5914, 0.6051], ["H", "2a", 0.3963, 0.8201, 0.0324], ["Er", "2a", 0.3392, 0.0402, 0.7062], ["C", "2a", 0.0279, 0.7343, 0.5371], ["C", "2a", 0.056, 0.4932, 0.8955], ["C", "2a", 0.1511, 0.5437, 0.2457], ["C", "2a", 0.433, 0.4478, 0.5848], ["C", "2a", 0.4957, 0.2526, 0.0285], ["O", "2a", 0.0282, 0.1079, 0.7759], ["O", "2a", 0.112, 0.1164, 0.4756], ["O", "2a", 0.1279, 0.7892, 0.6597], ["O", "2a", 0.311, 0.6347, 0.2407], ["O", "2a", 0.3609, 0.3438, 0.6711], ["O", "2a", 0.3887, 0.1279, 0.9618], ["O", "2a", 0.4777, 0.9006, 0.5209], ["O", "2a", 0.4854, 0.3047, 0.1587]], "relaxed_in": "r²SCAN+rVV10", "starting_structure": "a measured one from the Crystallography Open Database"}, "values": {"mean_charges_e": {"N": -1.18, "H": 0.2, "Er": 2.34, "C": 1.42, "O": -1.29}, "charges_of_unlike_sites_e": {"H1": 0.04, "H2": 0.04, "H3": 0.08, "H4": 0.12, "H5": 0.51, "H6": 0.09, "H7": 0.5, "H8": 0.49, "H9": 0.1, "H10": 0.06, "C1": 1.71, "C2": 0.28, "C3": 1.7, "C4": 1.68, "C5": 1.73}, "mean_basin_volumes_Å3": {"N": 12.6, "H": 4.6, "Er": 12.3, "C": 6.3, "O": 14.6}}, "ground_state": {"method": "r²SCAN+rVV10", "program": "our DFT code", "energy_above_hull_meV_per_atom": 120, "magnetic_order_without_4f_moments": "none"}, "run_times": {"this_property": ["Our DFT code, r²SCAN+rVV10 single point with Bader charges (50 atoms, 90 k-points): 46 s on 16 vCPUs (AMD EPYC)."]}}